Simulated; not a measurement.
{"material": "amorphous Ga₀.₉Hf₀.₁O₁.₃₃N₀.₁₅ on Ge", "family": "amorphous insulators on silicon, germanium and other cubic channels", "design": {"channel": "Ge", "host": "Ga", "guest": "Hf", "share": 0.1, "nitrogen": 0.1}, "what": "one cell of amorphous Ga₀.₉Hf₀.₁O₁.₃₃N₀.₁₅", "formula": "Ga45Hf5N7O67", "method": "Quenched from the melt with the learned potential PET-MAD, which also gave the vibrations, and relaxed with its cell in r²SCAN (our DFT code). The gap with vibrations is from one snapshot, so its difference from the gap at rest is noisy. A gap is at Γ. It passes over one filled level for every 20 anions, and up to as many empty ones that are spread over fewer than ten atoms. The optical permittivity is from r²SCAN in VASP.", "check_against_measurements": {"summary": "This method failed its check, against internal photoemission from one group on 12 channels and photoemission from seven groups on silicon. Between channels, a change in the insulator's conduction edge over the channel's valence edge was 0.68 eV off (root mean square), where 0.5 was allowed and predicting no change gives 0.70. A change of insulator was 0.69 eV off for electrons, against 0.64, and 0.87 for holes, against 0.92. Without silica, both were about twice as far off as predicting no change. Against internal photoemission, the conduction edges of insulators other than silica lay 0.5 eV too low on silicon, on average, and 0.5 eV too high on germanium. Barriers for holes were 0.7 eV too high on average, and Al₂O₃'s and HfO₂'s on silicon 0.9 to 2.3 eV too high. Nine of the alloy channels weren't compared, SiGe among them. The channel's gap, which the barrier for electrons subtracts, is unchecked, as are the density, the permittivity and the bonds.", "properties": {}}, "caveats": ["By our own rule, a cell is partly crystallised if its cations' strongest Bragg peak is over half a perfect crystal's. Glassy ones have 0.15 to 0.4 of it, and some lie between.", "The hybrid's gaps of these glasses can miss those of real films by about 2 eV either way. Silica's is 9.9 eV against a measured 8.9 (Afanas'ev and Stesmans, 2000)."], "quench_ps": 14.7, "partly_crystallised": false, "density_g_cm3": 5.539, "optical_permittivity_zz": 3.707, "gap_ev": {"r2scan": 2.714, "hse06": 3.814, "dielectric_dependent_pbe0": 4.74, "dielectric_dependent_pbe0_with_vibrations": 4.424}, "cations": {"Ga": {"anions_around": 4.289, "median_bond_angstrom": 1.884}, "Hf": {"anions_around": 6.2, "median_bond_angstrom": 2.121}}, "largest_force_left_ev_angstrom": 0.054, "structure_from_learned_potential": {"lattice_angstrom": [[11.645, 0.0, 0.0], [0.0, 11.645, 0.0], [0.0, 0.0, 11.645]], "sites_fractional": [["Ga", 0.7954, 0.45, 0.1052], ["O", 0.6383, 0.4485, 0.1445], ["O", 0.5765, 0.9286, 0.478], ["O", 0.8157, 0.0009, 0.5023], ["Ga", 0.0815, 0.2203, 0.6142], ["Ga", 0.6188, 0.194, 0.8062], ["O", 0.035, 0.1401, 0.0434], ["Ga", 0.5319, 0.9991, 0.2178], ["Ga", 0.9701, 0.6605, 0.0759], ["Ga", 0.2033, 0.6719, 0.1587], ["Ga", 0.1312, 0.0347, 0.4512], ["O", 0.0544, 0.727, 0.2002], ["O", 0.7036, 0.1786, 0.673], ["O", 0.8095, 0.7292, 0.0986], ["O", 0.2303, 0.1715, 0.7048], ["Ga", 0.6177, 0.2046, 0.3232], ["Ga", 0.7115, 0.6753, 0.9904], ["O", 0.9158, 0.2337, 0.5621], ["Ga", 0.4306, 0.7312, 0.311], ["Ga", 0.1251, 0.23, 0.3192], ["N", 0.6609, 0.5535, 0.7354], ["Ga", 0.2424, 0.4246, 0.7016], ["O", 0.7817, 0.5296, 0.9656], ["O", 0.4447, 0.2517, 0.0175], ["O", 0.862, 0.9893, 0.7648], ["O", 0.8399, 0.298, 0.0808], ["O", 0.2182, 0.8178, 0.7283], ["Hf", 0.0107, 0.9253, 0.9851], ["O", 0.8309, 0.3572, 0.7632], ["O", 0.6818, 0.0991, 0.9207], ["Hf", 0.7285, 0.9283, 0.8844], ["O", 0.481, 0.8452, 0.2152], ["O", 0.6383, 0.3793, 0.5713], ["Ga", 0.8061, 0.6397, 0.2907], ["O", 0.8768, 0.904, 0.2629], ["O", 0.2557, 0.1132, 0.9679], ["O", 0.4107, 0.9751, 0.6445], ["N", 0.4775, 0.7492, 0.7054], ["O", 0.1748, 0.2063, 0.4788], ["Ga", 0.441, 0.0184, 0.4719], ["Ga", 0.0294, 0.877, 0.2508], ["O", 0.4956, 0.0986, 0.3338], ["O", 0.8379, 0.4706, 0.567], ["Ga", 0.7231, 0.4496, 0.838], ["Ga", 0.7609, 0.0335, 0.646], ["Ga", 0.4026, 0.6541, 0.5923], ["Hf", 0.4636, 0.8341, 0.0366], ["Ga", 0.9808, 0.3449, 0.7985], ["Ga", 0.5034, 0.4221, 0.6399], ["Ga", 0.717, 0.2139, 0.0254], ["O", 0.4851, 0.5966, 0.2522], ["O", 0.2676, 0.3334, 0.3345], ["O", 0.4624, 0.4392, 0.7897], ["O", 0.5093, 0.551, 0.5395], ["O", 0.0114, 0.6392, 0.6323], ["Ga", 0.5893, 0.4847, 0.2995], ["O", 0.1839, 0.5326, 0.2428], ["O", 0.6903, 0.7476, 0.5409], ["Ga", 0.4578, 0.5863, 0.0876], ["Ga", 0.0161, 0.6888, 0.4694], ["O", 0.175, 0.3388, 0.09], ["O", 0.2162, 0.1266, 0.2458], ["O", 0.7492, 0.2214, 0.3984], ["O", 0.3505, 0.3733, 0.5917], ["Ga", 0.0064, 0.2869, 0.0854], ["Ga", 0.4158, 0.0943, 0.9553], ["O", 0.7118, 0.76, 0.8525], ["Ga", 0.2692, 0.4075, 0.1979], ["Ga", 0.5726, 0.664, 0.8101], ["N", 0.2429, 0.3621, 0.8577], ["O", 0.0082, 0.3874, 0.9474], ["O", 0.0252, 0.53, 0.4269], ["O", 0.2869, 0.9751, 0.4431], ["Ga", 0.4057, 0.3257, 0.8801], ["O", 0.65, 0.9457, 0.7194], ["Ga", 0.1575, 0.4473, 0.9713], ["O", 0.1666, 0.7167, 0.5036], ["Ga", 0.3791, 0.1262, 0.6802], ["Ga", 0.7625, 0.8805, 0.1473], ["N", 0.4575, 0.1754, 0.8119], ["Hf", 0.7408, 0.8663, 0.3976], ["Hf", 0.6926, 0.5685, 0.562], ["O", 0.8436, 0.9563, 0.0149], ["O", 0.6255, 0.2001, 0.1552], ["Ga", 0.0314, 0.4873, 0.275], ["O", 0.0914, 0.8895, 0.3929], ["Ga", 0.0119, 0.0291, 0.74], ["Ga", 0.1731, 0.0907, 0.1051], ["O", 0.4476, 0.0117, 0.0851], ["Ga", 0.9923, 0.4855, 0.5782], ["N", 0.9014, 0.5444, 0.1891], ["Ga", 0.5797, 0.8438, 0.615], ["O", 0.9909, 0.7649, 0.9601], ["O", 0.2751, 0.7553, 0.2787], ["O", 0.3968, 0.7542, 0.4659], ["O", 0.4234, 0.1694, 0.5308], ["Ga", 0.8764, 0.1386, 0.4362], ["O", 0.0192, 0.3284, 0.2499], ["O", 0.2746, 0.581, 0.6679], ["Ga", 0.5194, 0.3263, 0.1347], ["O", 0.7104, 0.5376, 0.3778], ["O", 0.1128, 0.9376, 0.1241], ["O", 0.6347, 0.883, 0.0317], ["O", 0.1236, 0.5886, 0.0303], ["Ga", 0.3243, 0.2762, 0.4685], ["O", 0.8794, 0.7274, 0.409], ["O", 0.6554, 0.3184, 0.9089], ["O", 0.523, 0.3393, 0.3058], ["Ga", 0.1592, 0.694, 0.6641], ["O", 0.0299, 0.1907, 0.79], ["O", 0.6825, 0.9764, 0.2564], ["Ga", 0.1823, 0.198, 0.8553], ["O", 0.3422, 0.7, 0.0729], ["O", 0.4085, 0.9186, 0.8945], ["O", 0.0126, 0.1122, 0.3623], ["N", 0.5477, 0.6653, 0.9796], ["Ga", 0.7812, 0.3149, 0.6066], ["O", 0.3976, 0.4424, 0.1094], ["Ga", 0.2439, 0.8225, 0.418], ["Ga", 0.3638, 0.8632, 0.7513], ["O", 0.0579, 0.054, 0.5944], ["O", 0.6929, 0.7514, 0.2823], ["N", 0.0818, 0.3846, 0.6663], ["O", 0.0963, 0.9761, 0.8536]]}, "structure_after_r2scan": {"lattice_angstrom": [[11.433, -0.018, 0.198], [-0.018, 12.015, 0.001], [0.198, 0.001, 11.352]], "sites_fractional": [["Ga", 0.7985, 0.4534, 0.1044], ["O", 0.6392, 0.4521, 0.149], ["O", 0.566, 0.9288, 0.4845], ["O", 0.8076, 0.0066, 0.4911], ["Ga", 0.078, 0.2208, 0.6123], ["Ga", 0.6245, 0.192, 0.8146], ["O", 0.0547, 0.1748, 0.0151], ["Ga", 0.5322, 0.9977, 0.2298], ["Ga", 0.9799, 0.6414, 0.0555], ["Ga", 0.2095, 0.6686, 0.1575], ["Ga", 0.1263, 0.0367, 0.4366], ["O", 0.064, 0.7417, 0.1535], ["O", 0.6976, 0.1835, 0.6678], ["O", 0.8217, 0.7203, 0.092], ["O", 0.2216, 0.1749, 0.7128], ["Ga", 0.613, 0.2108, 0.3282], ["Ga", 0.732, 0.6737, 0.9723], ["O", 0.9167, 0.2387, 0.5521], ["Ga", 0.422, 0.7299, 0.3177], ["Ga", 0.1309, 0.2329, 0.3135], ["N", 0.6627, 0.5618, 0.7373], ["Ga", 0.234, 0.4219, 0.697], ["O", 0.7818, 0.5239, 0.9592], ["O", 0.4341, 0.2548, 0.0311], ["O", 0.855, 0.9935, 0.7434], ["O", 0.8463, 0.3049, 0.0886], ["O", 0.2013, 0.7862, 0.8035], ["Hf", 0.0544, 0.8607, 0.9448], ["O", 0.8199, 0.3603, 0.7557], ["O", 0.7049, 0.1006, 0.9246], ["Hf", 0.7469, 0.9292, 0.8808], ["O", 0.4727, 0.8495, 0.2286], ["O", 0.6379, 0.3882, 0.559], ["Ga", 0.8104, 0.645, 0.2835], ["O", 0.8785, 0.8971, 0.2548], ["O", 0.2598, 0.1064, 0.9612], ["O", 0.3823, 0.9665, 0.6605], ["N", 0.4655, 0.749, 0.7137], ["O", 0.1766, 0.2058, 0.4736], ["Ga", 0.4329, 0.0199, 0.4792], ["Ga", 0.0329, 0.878, 0.2299], ["O", 0.4937, 0.1031, 0.3407], ["O", 0.8374, 0.4718, 0.5553], ["Ga", 0.7058, 0.4464, 0.8361], ["Ga", 0.745, 0.0399, 0.6378], ["Ga", 0.3962, 0.6531, 0.6002], ["Hf", 0.4743, 0.833, 0.0449], ["Ga", 0.97, 0.3474, 0.7983], ["Ga", 0.4994, 0.42, 0.6322], ["Ga", 0.7297, 0.2156, 0.03], ["O", 0.4848, 0.5993, 0.2615], ["O", 0.2754, 0.3281, 0.3283], ["O", 0.4937, 0.4127, 0.792], ["O", 0.5063, 0.5547, 0.5425], ["O", 0.0004, 0.629, 0.649], ["Ga", 0.585, 0.4862, 0.3087], ["O", 0.1882, 0.5358, 0.2462], ["O", 0.6815, 0.7517, 0.5433], ["Ga", 0.472, 0.5897, 0.0921], ["Ga", 0.0084, 0.694, 0.4913], ["O", 0.1784, 0.3526, 0.0918], ["O", 0.2108, 0.1239, 0.2343], ["O", 0.7447, 0.2253, 0.4058], ["O", 0.349, 0.3759, 0.5851], ["Ga", 0.0137, 0.3049, 0.0879], ["Ga", 0.4192, 0.1028, 0.9741], ["O", 0.7186, 0.7672, 0.8408], ["Ga", 0.2761, 0.4152, 0.1986], ["Ga", 0.5752, 0.6741, 0.8112], ["N", 0.2467, 0.358, 0.8521], ["O", 0.01, 0.4001, 0.944], ["O", 0.0379, 0.5469, 0.4328], ["O", 0.2834, 0.9752, 0.4397], ["Ga", 0.4049, 0.3153, 0.8802], ["O", 0.64, 0.9497, 0.7218], ["Ga", 0.1677, 0.4487, 0.9637], ["O", 0.1408, 0.7619, 0.5479], ["Ga", 0.368, 0.1157, 0.6986], ["Ga", 0.7595, 0.8599, 0.1542], ["N", 0.4613, 0.1668, 0.8219], ["Hf", 0.738, 0.8679, 0.4035], ["Hf", 0.6944, 0.5738, 0.561], ["O", 0.8903, 0.9159, 0.9691], ["O", 0.6285, 0.2084, 0.1599], ["Ga", 0.0338, 0.4895, 0.2821], ["O", 0.0907, 0.8946, 0.3755], ["Ga", 0.0038, 0.0403, 0.737], ["Ga", 0.1616, 0.0861, 0.093], ["O", 0.4627, 0.0101, 0.0889], ["Ga", 0.9913, 0.4854, 0.5794], ["N", 0.9105, 0.544, 0.1862], ["Ga", 0.5684, 0.846, 0.6238], ["O", 0.9911, 0.7108, 0.911], ["O", 0.2624, 0.7459, 0.2921], ["O", 0.3827, 0.7531, 0.4764], ["O", 0.4173, 0.1634, 0.5448], ["Ga", 0.8751, 0.1418, 0.4305], ["O", 0.0215, 0.335, 0.2597], ["O", 0.2617, 0.5803, 0.6713], ["Ga", 0.5241, 0.3318, 0.1346], ["O", 0.7107, 0.5471, 0.3728], ["O", 0.1073, 0.9416, 0.0962], ["O", 0.6515, 0.8848, 0.0363], ["O", 0.1435, 0.5856, 0.0234], ["Ga", 0.3287, 0.27, 0.4677], ["O", 0.8785, 0.727, 0.4124], ["O", 0.6569, 0.3132, 0.921], ["O", 0.5205, 0.3432, 0.314], ["Ga", 0.1412, 0.6891, 0.6991], ["O", 0.0128, 0.1956, 0.784], ["O", 0.6825, 0.9711, 0.2646], ["Ga", 0.1632, 0.1975, 0.8692], ["O", 0.3542, 0.701, 0.0817], ["O", 0.4011, 0.9028, 0.9114], ["O", 0.0108, 0.1157, 0.3484], ["N", 0.5628, 0.6718, 0.9842], ["Ga", 0.7776, 0.317, 0.5926], ["O", 0.4075, 0.4502, 0.1064], ["Ga", 0.2336, 0.8266, 0.4288], ["Ga", 0.3465, 0.8544, 0.7723], ["O", 0.0536, 0.0596, 0.585], ["O", 0.6962, 0.7558, 0.2774], ["N", 0.077, 0.3825, 0.6625], ["O", 0.0984, 0.9795, 0.8369]]}, "run_times": ["r²SCAN and HSE06 on the channel's crystal in our DFT code (8 atoms): 44 s on 16 vCPUs (Intel Xeon).", "melt, quench and vibrations of the glass with PET-MAD, 6 runs (124 atoms): 2,053 to 2,212 s each on 4 vCPUs (AMD EPYC).", "r²SCAN relaxation of the glass in our DFT code, 6 runs (124 atoms): 261 to 579 s each on 16 vCPUs (AMD EPYC, Intel Xeon).", "levels of the glass in our DFT code, once with HSE06 and twice with dielectric-dependent PBE0, 6 runs (124 atoms): 468 to 826 s each on 16 vCPUs (AMD EPYC, Intel Xeon).", "melt and quench of the insulator on the channel with PET-MAD, 10 runs (252 atoms): 632 to 1,482 s each on 16 vCPUs (AMD EPYC, Intel Xeon).", "r²SCAN relaxation of the stack in our DFT code, 10 runs (252 atoms): 307 to 1,088 s each on 16 vCPUs (AMD EPYC, Intel Xeon)."]}